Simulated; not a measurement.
{"property": "adsorption energy", "adsorbate": "SiF4", "adsorbate_name": "silicon tetrafluoride", "adsorbate_formula": "F4Si", "surface": "bare bixbyite In₂O₃(111)", "series": ["Adsorption of the compounds SiX4 on bare bixbyite In₂O₃(111), changing the ligands", "Adsorption of SiF4 on bare oxides, changing the oxide", "Adsorption of SiF4 on bixbyite In₂O₃(111), changing how the surface is ended"], "definition": "The energy of the slab with one adsorbate, less those of the relaxed clean slab and the free adsorbate, so that a negative one means binding. It has no zero-point, thermal or spin–orbit term.", "method": "Plane-wave PAW DFT, with a dipole correction and Gaussian smearing of 0.01 eV, extrapolated to none. r²SCAN+rVV10 relaxed the slabs at a cutoff of 570 eV with the Γ point. rev-vdW-DF2, RPBE-D3, HSE06-D3 and ωB97M-V are self-consistent single points on those structures, at 510 eV (570 for ωB97M-V). D3 is the dftd3 library's, with zero damping for RPBE and Becke–Johnson damping for HSE06. The free adsorbate is in a box, at Γ. The DFT code's cutoffs are the middle of a smooth edge, and its single points have its search for lower electronic states. The slab's runs have no spin, and that with the adsorbate was tested for a magnetic state.", "slab": "The slab was cut from the bulk crystal, with 3 trilayers, of which the lowest is held. Its back is bare and relaxed. Its cell has 72 O and 48 In, and one adsorbate on one side, which is 0.56 per nm².", "search": "The learned potential PET-MAD with D3 and another learned potential proposed poses from 208 starts and 48 further moves. DFT took a few steps in 12 trials, and went on to relax 3. The search was for the whole molecule, and didn't look for its reactions, whose products may lie much lower. Starts were put in contact, so a barrier may lie between the gas and a structure here.", "known_errors": "Against 25 measured energies of small molecules on bare MgO, TiO₂ and ZnO, r²SCAN+rVV10 passed our check. It missed them by 0.12 eV on average (20% of their mean), always binding too strongly, and changes between like cases by 0.08 eV (23%). The other methods' errors in the energies were 9% in rev-vdW-DF2, 17% in RPBE-D3, 24% in HSE06-D3 and 19% in ωB97M-V. None of those adsorbates had F or Si, so this case counts as unchecked. In 76 adsorptions of molecules on silicon and, less often, its oxide and nitride, mostly weak ones, the mean differences from our values corrected to CCSD(T) were 8% (0.05 eV) for r²SCAN+rVV10, 10% for rev-vdW-DF2, 12% for ωB97M-V, 15% for RPBE-D3 and 17% for HSE06-D3. In 70 random cases, two searches that were at least as thorough as this one differed by over 0.05 eV in five (by up to 1.2 eV, or about 50%), and in a sixth only one of them found a minimum with the molecule whole. So a lower structure is missed in a few per cent or more. In 25 cases, 1.3 to 2 times the area moved the energy by 0.02 eV on average (1%), and 0.19 at most. In 27 cases on nine crystalline faces, a slab half as thick again moved it by 0.01 eV on average (1%) and 0.08 at most, but on rutile TiO₂(110) the thickness moved it by up to 0.3 eV (12%).", "adsorption_energy_eV": {"r²SCAN+rVV10": -1.58, "rev-vdW-DF2": -1.04, "RPBE-D3": -0.71, "HSE06-D3": -1.54, "ωB97M-V": -1.66}, "agreement": "The 5 functionals agree on the sign. They span 0.95 eV, or 60% of r²SCAN+rVV10's value.", "lower_product_from_another_start": {"about": "So in r²SCAN+rVV10 the whole adsorbate is at best metastable. The barrier to this wasn't calculated and may be high, and other products may lie lower.", "binding": "It is split into F3Si (bonded to the surface's O) and F (bonded to the surface's In). Within the adsorbate 1 Si–F bond opened.", "energy_from_the_same_zero_eV": {"r²SCAN+rVV10": -1.95, "rev-vdW-DF2": -1.57, "RPBE-D3": -1.44, "HSE06-D3": -1.87, "ωB97M-V": -2.0}}, "log10_of_the_desorption_rate_per_s": {"about": "Only an estimate, which takes the binding energy for the barrier. Its prefactor of 1e16 per second is assumed, and could be off by two or three powers of ten. Each 0.1 eV of error in the energy is about another, and r²SCAN+rVV10 mostly binds too strongly, so the true rate is probably higher, and may lie outside the range. A reaction may come first.", "150 °C": {"r²SCAN+rVV10": -3, "range_over_the_functionals": [-4, 8]}, "300 °C": {"r²SCAN+rVV10": 2, "range_over_the_functionals": [1, 10]}}, "in_r²SCAN+rVV10": {"geometry": {"about": "A bond here is a distance within 0.4 Å of the sum of two covalent radii, or 0.3 Å with H.", "binding": "Its Si is bonded to 1 O of the surface; 1 of its F is bonded to 1 In of the surface.", "bonds_to_the_surface": {"adsorbate Si (which had bonds to 4 F) to surface O (which had bonds to 3 In)": {"ang": [1.68], "bond_index_ICOBI": [0.71]}, "adsorbate F (which had bonds to 1 Si) to surface In (which had bonds to 5 O)": {"ang": [2.16], "bond_index_ICOBI": [0.28]}}, "height_of_its_lowest_F_over_the_outermost_O_ang": 0.99, "its_most_changed_bonds_free_and_adsorbed_ang": {"Si–F": [[1.559, 1.791], [1.559, 1.66], [1.559, 1.627], [1.559, 1.584]]}, "largest_move_in_the_slab_but_for_H_ang": {"O": 0.21}, "shortest_distance_to_its_periodic_images_ang": 10.99}, "parts_of_the_energy_eV": {"straining_the_slab": 0.77, "straining_the_adsorbate": 3.75, "joining_the_two_in_those_shapes": -6.1}, "rVV10's_term_within_the_whole_eV": -0.32, "bader_charges_e": {"net_on_the_adsorbate's_atoms": -0.05, "at_its_closest_bonds_before_and_after": {"adsorbate Si (which had bonds to 4 F)": [3.4, 3.38], "surface O (which had bonds to 3 In)": [-1.24, -1.5], "adsorbate F (which had bonds to 1 Si)": [-0.85, -0.84], "surface In (which had bonds to 5 O)": [1.89, 1.98]}}, "dipole_of_the_free_adsorbate_debye": 0.0, "shift_of_the_vacuum_level_on_adsorption_eV": 0.6, "vibrations": {"about": "Harmonic and unscaled. The slab is fixed but for atoms bonded to the adsorbate (unless 6.5 or more times as heavy as their partner), so some modes are partly the slab's. The zero-point change is with all of it fixed. The adsorbed list has only modes with over 12% of their kinetic energy on the adsorbate, so it may lack the Si–O stretching against the surface, in which mostly the slab's lighter atom moves. Modes against the surface are rough, and those under 100 cm⁻¹ aren't listed.", "free_per_cm": [1028, 1026, 1025, 790, 381, 380, 380, 260, 259], "adsorbed_per_cm": [952, 803, 791, 684, 518, 495, 459, 450, 421, 396, 312, 259, 177, 145, 126, 111], "change_of_zero_point_energy_on_adsorption_eV": 0.02}, "other_relaxed_structures": [{"binding": "Its Si is bonded to 1 O of the surface; 2 of its F are each bonded to 1 In of the surface.", "closest_bonds": ["adsorbate Si (which had bonds to 4 F) to surface O (which had bonds to 3 In), 1.70 Å", "adsorbate F (which had bonds to 1 Si) to surface In (which had bonds to 5 O), 2.23 Å"], "energy_from_the_same_zero_eV": -1.36}], "structure": {"about": "In Å, from the slab's nearest atom, with z along the outward normal.", "cell_ang": [[14.324, 0.0, 0.0], [-7.162, 12.405, 0.0], [0.0, 0.0, 25.0]], "adsorbate": ["Si 0.86 -0.63 1.30", "F 1.68 0.74 1.57", "F 0.28 -0.77 2.77", "F 2.25 -1.44 0.88", "F 0.10 -2.21 0.93"], "nearest_atoms_of_the_slab": ["O 0.00 0.00 0.00", "In -0.39 -1.95 -1.16", "In 3.50 -1.63 -1.39", "O 3.47 0.36 -0.79", "O -2.16 -3.05 -0.70", "In 1.57 1.01 -1.32", "O 1.43 -1.16 -2.00", "O 1.83 2.97 -0.57", "O 0.21 -3.87 -1.81", "O 3.40 -3.71 -1.53", "In -1.65 -5.03 -1.03"]}}, "orbital_levels_from_the_vacuum_eV": {"about": "A thin slab's edges differ from a thick crystal's, and may be those of either face. An empty level within 1.2 eV of the vacuum is left out.", "r²SCAN+rVV10": {"clean_slab_over_the_whole_zone": {"highest_filled": -6.5, "lowest_empty": -5.09}, "free_adsorbate": {"highest_filled": -11.15}, "with_the_adsorbate_on_the_mesh": {"highest_filled": -7.12, "lowest_empty": -5.66, "shares_of_those_on_the_adsorbate": [0.0, 0.01]}}, "HSE06": {"clean_slab_over_the_whole_zone": {"highest_filled": -7.18, "lowest_empty": -4.79}, "free_adsorbate": {"highest_filled": -12.4}, "with_the_adsorbate_on_the_mesh": {"highest_filled": -7.83, "lowest_empty": -5.39, "shares_of_those_on_the_adsorbate": [0.0, 0.01]}}}, "runs_below": "They are those on the slab with its adsorbate, and any that ran out of memory. The references' had like inputs, and are left out with their warnings. The first steps were stopped after six on purpose, which the DFT code can call a failure.", "run_times": ["relaxations with a learned potential, and not DFT (125 atoms): 36 s on one shared H100.", "search for poses with the learned potential PET-MAD-S 1.6.0 and D3 (125 atoms): 1,085 s on 16 vCPUs (AMD EPYC).", "r²SCAN+rVV10 first steps from several poses in the DFT code, 4 runs (125 atoms): 377 to 1,587 s each on 8 vCPUs (Intel Xeon).", "r²SCAN+rVV10 relaxation (125 atoms): 171 s on 8 vCPUs (AMD EPYC).", "r²SCAN+rVV10 forces at displaced structures, for vibrations, in the DFT code (125 atoms): 3,306 s on 8 vCPUs (Intel Xeon).", "run in the DFT code that needed more memory, 3 runs: 99 to 242 s each on 8 vCPUs (AMD EPYC, Intel Xeon).", "r²SCAN+rVV10 single point, 3 runs (125 atoms): 86 to 237 s each on 16 vCPUs (AMD EPYC, Intel Xeon).", "rev-vdW-DF2 and RPBE single points, 2 runs (125 atoms): 50 to 120 s each on 8 vCPUs (AMD EPYC, Intel Xeon).", "HSE06 single point, 2 runs (125 atoms): 526 to 685 s each on 8 vCPUs (AMD EPYC, Intel Xeon).", "ωB97M-V single point, 2 runs (125 atoms): 1,494 to 3,305 s each on 8 vCPUs (AMD EPYC, Intel Xeon)."]}